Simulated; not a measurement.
{"material": "amorphous SiO₂/largely crystalline HfO₂ with an oxide layer of 75% Sm and 25% Rb", "family": "dipole layers between amorphous silica and largely crystalline hafnia", "design": {"dopant": "Rb", "codopant": "Sm", "share": 75}, "added_cations_1e14_per_cm2": {"Rb": 1.81, "Sm": 5.44}, "method": "Learned potentials made this structure. NEP89 quenched the two films, and PET-MAD relaxed them, and then, with every mass set to 25 u, melted the middle of the stack at 5000 K, held it at 3200 K for 4.5 ps, cooled it to 1400 K in 9 ps and then to 100 K, and relaxed it. r²SCAN in our DFT code at 500 eV (PAW, Γ point, dipole correction) then relaxed it for up to 12 steps, towards 0.12 eV/Å. Atoms tagged 0 stayed where the potentials put them, and those tagged 2 moved as one body. The undoped stacks' and crystalline oxides' values were calculated beforehand in our DFT code, with the same PAW files. A threshold shift is the vacuum step of a blank, which is the same stack with a layer of HfO₂, less this stack's. The learned potential is poor for open 4f shells, so it melted Y in place of Sm, and only the DFT relaxation tells the two apart. There Sm is trivalent, with its 4f electrons held in the core, so their levels are left out of the gap.", "check_against_measurements": "This method missed its check: for six elements, differences between mean shifts were 0.32 V off, where 0.25 was allowed and predicting no change gives 0.44. That supports a large change's direction, and not its size. The other quantities are unchecked. No measured shift was compared for Rb. No measured shift was compared for Sm.", "limits": "There is no silicon channel, gate metal or fixed charge, and the layer was put at the interface by hand. The potentials have no explicit long-range electrostatics. PET-MAD's energies favour large dipoles more than r²SCAN's do, so it probably exaggerates differences between layers. The slab's free faces can set its gap. The melt's height is fixed by an assumed volume for each oxide, which the added thickness mostly repeats.", "note": "This is one small glass. Its step scatters from glass to glass by 0.6 to 1.2 V, depending on the layer, so only the mean of many is a prediction. A state's shares are as our DFT code divides it among the atoms, and another division would give other shares.", "caution": "Some of these results are doubtful; see the notes after them.", "zero_of_the_shifts": "The blank only adds HfO₂ to HfO₂, which should shift nothing, yet its vacuum step lies 0.26 ± 0.05 V from that of the stack with no layer, for an unknown cause. So the zero of these shifts is unsure by about that much, and those from the blank were mostly more negative than the measured ones.", "threshold_shift_of_all_cells_V": {"mean": -0.799, "standard_error": 0.088, "cells": 126, "mean_from_the_stack_with_no_layer": -0.53}, "r2SCAN": {"vacuum_step_hafnia_less_silica_eV": 0.017, "slab_gap_eV": 3.08, "highest_filled_state_shares": {"O": 0.92, "Si": 0.0, "Hf": 0.01, "Rb": 0.01, "Sm": 0.06}, "lowest_empty_state_shares": {"O": 0.63, "Si": 0.35, "Hf": 0.0, "Rb": 0.0, "Sm": 0.01}, "threshold_shift_V": -0.985, "largest_force_left_eV_per_angstrom": 0.1, "dopants": {"Rb": {"effective_coordination_number": 5.23, "oxygen_bond_angstrom": 2.942, "share_of_its_oxygens_on_Si": 0.9, "share_of_its_oxygens_on_Hf": 0.2}, "Sm": {"effective_coordination_number": 5.45, "oxygen_bond_angstrom": 2.321, "share_of_its_oxygens_on_Si": 0.36, "share_of_its_oxygens_on_Hf": 0.68}}, "Si_O_Si_bridges": 42, "oxygens_on_one_Si": 11, "O_O_bonds": 0}, "structure_from_the_learned_potentials": {"cell_angstrom": [10.5, 10.5, 30.0], "elements": "O O O Si O O Si O O Si Si Si O O Si Si O Si O Si O Si Si Si O O Si O Si O O O Si Si O O Si O O Si O O Si O O O O O O O O O O Si O Si Si O O Si O O O O O O O O Si O O O O Hf Hf O O O O O O O O Hf Hf O O Hf O O O Hf O O O O Hf Hf O O O O Hf O Hf O O O Hf O Hf Hf O O O O O Hf Hf Hf O O O Hf Hf O O Hf O Hf O O O Hf O Hf O O O O Hf O Hf O O O Rb O Sm O Sm Sm O Sm Rb O Sm O O O Sm O", "tags": "011011110011110001000010000011011101011110111101000011001110011110001010212112212221211212111111112222111222212212111221122122111222221121122211111111111111111111", "positions_angstrom": [[9.99, 1.163, 5.689], [6.965, 1.116, 11.483], [2.136, 5.352, 15.798], [6.334, 0.602, 7.478], [10.192, 8.355, 9.651], [7.593, 6.406, 13.176], [8.496, 5.964, 11.959], [0.94, 9.186, 11.721], [8.33, 4.993, 8.181], [7.31, 4.896, 9.445], [0.058, 1.656, 9.576], [4.548, 8.698, 10.177], [8.774, 9.254, 11.866], [0.306, 2.787, 10.711], [10.016, 8.405, 8.069], [2.273, 7.023, 7.299], [2.165, 5.665, 6.4], [7.932, 2.909, 15.325], [5.89, 4.426, 8.765], [10.462, 2.546, 6.478], [2.137, 4.033, 8.47], [7.879, 7.685, 6.255], [2.823, 4.466, 12.446], [8.198, 4.75, 6.564], [9.816, 9.944, 7.568], [5.176, 10.099, 6.926], [4.969, 8.501, 7.148], [7.59, 0.715, 6.46], [6.735, 1.315, 13.115], [7.503, 5.945, 10.604], [8.616, 7.689, 7.693], [7.496, 2.616, 13.733], [0.174, 4.243, 11.364], [10.002, 8.479, 11.252], [2.608, 6.528, 8.824], [7.61, 3.092, 9.849], [9.007, 10.452, 6.243], [3.414, 3.03, 12.79], [3.127, 4.883, 10.881], [7.617, 1.436, 10.026], [2.715, 0.582, 12.197], [3.49, 7.952, 6.704], [3.477, 5.828, 15.04], [9.805, 6.944, 11.814], [9.158, 0.956, 9.955], [5.12, 1.21, 13.28], [8.546, 9.016, 5.492], [9.193, 4.496, 11.949], [6.987, 0.029, 8.843], [0.841, 7.789, 7.348], [8.214, 6.169, 5.721], [1.482, 3.083, 6.117], [5.025, 9.927, 16.776], [3.521, 1.498, 13.349], [6.249, 7.796, 6.41], [5.566, 3.624, 7.366], [2.155, 5.18, 9.61], [8.852, 0.54, 18.172], [1.268, 0.601, 9.872], [2.477, 4.132, 6.885], [10.492, 2.224, 8.06], [7.343, 0.067, 13.939], [5.359, 8.446, 11.45], [3.137, 9.396, 10.198], [4.571, 4.87, 15.818], [5.664, 2.043, 7.678], [4.088, 3.887, 6.738], [4.992, 8.235, 8.737], [1.986, 10.238, 11.041], [6.736, 4.058, 6.317], [0.647, 5.284, 10.196], [9.41, 3.754, 6.134], [3.544, 0.45, 22.495], [8.383, 0.353, 20.158], [2.131, 5.707, 22.98], [8.749, 7.832, 19.143], [3.291, 6.396, 18.216], [8.752, 2.208, 24.459], [8.754, 9.204, 24.46], [1.999, 5.665, 20.941], [1.016, 0.457, 22.694], [6.267, 3.958, 22.695], [0.694, 9.208, 24.506], [6.254, 2.464, 18.02], [10.048, 0.456, 24.086], [4.35, 2.729, 17.412], [6.274, 3.997, 19.396], [2.132, 9.207, 22.98], [7.657, 5.749, 20.88], [8.753, 5.708, 24.462], [2.353, 9.235, 20.911], [4.722, 4.096, 20.692], [7.733, 2.135, 20.908], [1.041, 0.81, 18.098], [4.975, 2.111, 20.929], [10.113, 2.578, 19.832], [3.034, 7.309, 20.142], [3.137, 4.485, 17.442], [8.795, 7.451, 22.502], [3.502, 9.205, 24.453], [8.796, 0.452, 22.503], [0.694, 2.208, 24.507], [1.553, 0.451, 20.122], [3.411, 0.566, 19.252], [4.189, 8.174, 17.252], [6.268, 0.459, 22.694], [3.542, 3.954, 22.496], [1.014, 3.957, 22.692], [4.795, 7.457, 24.081], [8.275, 3.271, 18.201], [7.384, 9.208, 22.987], [2.13, 2.208, 22.979], [7.069, 9.425, 20.817], [5.942, 2.207, 24.508], [9.451, 2.417, 15.759], [3.232, 3.984, 19.436], [6.944, 1.895, 16.196], [4.795, 0.456, 24.08], [10.048, 3.956, 24.086], [10.003, 2.222, 17.752], [1.202, 3.703, 17.94], [1.017, 7.456, 22.693], [6.269, 7.458, 22.696], [1.227, 3.934, 20.008], [4.795, 3.957, 24.08], [5.942, 5.706, 24.508], [10.035, 5.155, 20.024], [9.901, 7.102, 20.47], [1.198, 4.403, 12.614], [7.382, 2.208, 22.986], [3.5, 2.205, 24.45], [3.502, 5.708, 24.451], [0.695, 5.706, 24.506], [10.048, 7.456, 24.085], [4.762, 6.112, 20.578], [8.344, 3.922, 20.153], [3.544, 7.453, 22.495], [1.933, 2.234, 20.931], [10.224, 10.004, 20.212], [8.793, 3.955, 22.503], [7.383, 5.708, 22.988], [5.942, 9.209, 24.507], [4.941, 0.254, 20.429], [4.096, 7.29, 15.358], [3.415, 5.608, 13.419], [6.349, 0.743, 19.023], [10.465, 0.325, 14.053], [2.38, 9.089, 17.214], [0.056, 9.147, 17.915], [2.875, 1.231, 14.776], [7.353, 9.932, 16.186], [3.215, 0.677, 16.944], [0.992, 7.582, 19.43], [6.422, 6.199, 15.655], [10.129, 6.045, 15.14], [9.399, 9.138, 16.178], [6.483, 7.339, 19.718], [6.858, 8.192, 15.029], [6.062, 7.148, 17.572], [7.733, 4.467, 15.625], [7.012, 8.601, 12.966], [4.567, 8.577, 19.447]]}, "structure_after_r2SCAN": {"cell_angstrom": [10.5, 10.5, 30.0], "elements": "O O O Si O O Si O O Si Si Si O O Si Si O Si O Si O Si Si Si O O Si O Si O O O Si Si O O Si O O Si O O Si O O O O O O O O O O Si O Si Si O O Si O O O O O O O O Si O O O O Hf Hf O O O O O O O O Hf Hf O O Hf O O O Hf O O O O Hf Hf O O O O Hf O Hf O O O Hf O Hf Hf O O O O O Hf Hf Hf O O O Hf Hf O O Hf O Hf O O O Hf O Hf O O O O Hf O Hf O O O Rb O Sm O Sm Sm O Sm Rb O Sm O O O Sm O", "tags": "011011110011110001000010000011011101011110111101000011001110011110001010212112212221211212111111112222111222212212111221122122111222221121122211111111111111111111", "positions_angstrom": [[9.99, 1.163, 5.689], [6.823, 1.112, 11.395], [1.887, 5.36, 15.58], [6.334, 0.602, 7.478], [10.228, 8.322, 9.634], [7.552, 6.518, 13.116], [8.489, 6.021, 11.951], [0.897, 9.207, 11.715], [8.33, 4.993, 8.181], [7.31, 4.896, 9.445], [0.003, 1.663, 9.573], [4.292, 8.491, 10.122], [8.729, 9.286, 11.726], [0.245, 2.783, 10.708], [10.016, 8.405, 8.069], [2.273, 7.023, 7.299], [2.165, 5.665, 6.4], [7.707, 3.012, 15.166], [5.89, 4.426, 8.765], [10.462, 2.546, 6.478], [2.137, 4.033, 8.47], [7.879, 7.685, 6.255], [2.84, 4.435, 12.369], [8.198, 4.75, 6.564], [9.816, 9.944, 7.568], [5.176, 10.099, 6.926], [4.969, 8.501, 7.148], [7.59, 0.715, 6.46], [6.623, 1.375, 13.03], [7.529, 5.974, 10.569], [8.616, 7.689, 7.693], [7.246, 2.768, 13.568], [0.148, 4.242, 11.364], [9.982, 8.491, 11.225], [2.608, 6.528, 8.824], [7.604, 3.108, 9.844], [9.007, 10.452, 6.243], [3.502, 3.01, 12.609], [3.132, 4.894, 10.821], [7.565, 1.442, 9.992], [2.766, 0.568, 11.968], [3.49, 7.952, 6.704], [3.256, 5.886, 14.92], [9.82, 6.972, 11.819], [9.103, 0.972, 9.931], [5.031, 1.08, 13.224], [8.546, 9.016, 5.492], [9.185, 4.547, 11.971], [6.987, 0.029, 8.843], [0.841, 7.789, 7.348], [8.214, 6.169, 5.721], [1.482, 3.083, 6.117], [4.689, 10.037, 16.595], [3.453, 1.479, 13.173], [6.249, 7.796, 6.41], [5.566, 3.624, 7.366], [2.126, 5.18, 9.601], [8.572, 0.57, 17.955], [1.184, 0.583, 9.803], [2.477, 4.132, 6.885], [10.492, 2.224, 8.06], [7.37, 0.202, 13.826], [4.978, 8.145, 11.439], [2.946, 9.288, 10.015], [4.338, 4.981, 15.771], [5.664, 2.043, 7.678], [4.088, 3.887, 6.738], [4.992, 8.235, 8.737], [1.92, 10.201, 10.936], [6.736, 4.058, 6.317], [0.618, 5.273, 10.178], [9.41, 3.754, 6.134], [3.216, 0.512, 22.291], [8.106, 0.435, 19.959], [1.803, 5.768, 22.776], [8.485, 7.871, 18.995], [3.019, 6.47, 18.03], [8.424, 2.27, 24.256], [8.426, 9.266, 24.257], [1.648, 5.72, 20.749], [0.688, 0.519, 22.491], [5.939, 4.02, 22.491], [0.366, 9.269, 24.303], [5.956, 2.561, 17.848], [9.72, 0.518, 23.883], [4.057, 2.829, 17.266], [5.971, 4.108, 19.201], [1.804, 9.268, 22.776], [7.38, 5.796, 20.706], [8.425, 5.77, 24.258], [2.01, 9.27, 20.716], [4.412, 4.165, 20.511], [7.399, 2.196, 20.704], [0.732, 0.877, 17.935], [4.686, 2.181, 20.704], [9.785, 2.605, 19.661], [2.715, 7.371, 19.956], [2.843, 4.558, 17.291], [8.467, 7.513, 22.298], [3.174, 9.266, 24.249], [8.468, 0.514, 22.3], [0.365, 2.269, 24.304], [1.244, 0.5, 19.953], [3.104, 0.61, 19.114], [3.886, 8.282, 17.073], [5.94, 0.521, 22.49], [3.214, 4.016, 22.293], [0.686, 4.018, 22.488], [4.467, 7.518, 23.878], [7.975, 3.312, 18.016], [7.056, 9.27, 22.784], [1.802, 2.27, 22.776], [6.752, 9.532, 20.615], [5.613, 2.269, 24.304], [9.187, 2.423, 15.588], [2.909, 4.063, 19.269], [6.64, 2.056, 16.002], [4.467, 0.518, 23.876], [9.72, 4.018, 23.882], [9.72, 2.284, 17.588], [0.888, 3.742, 17.753], [0.689, 7.518, 22.49], [5.941, 7.52, 22.493], [0.913, 3.986, 19.834], [4.467, 4.018, 23.877], [5.614, 5.768, 24.305], [9.718, 5.182, 19.78], [9.609, 7.108, 20.311], [1.222, 4.338, 12.565], [7.054, 2.27, 22.783], [3.172, 2.267, 24.246], [3.174, 5.77, 24.248], [0.367, 5.767, 24.302], [9.72, 7.518, 23.882], [4.426, 6.167, 20.414], [8.03, 3.977, 19.967], [3.216, 7.514, 22.291], [1.616, 2.292, 20.736], [9.914, 10.065, 20.046], [8.465, 4.017, 22.3], [7.055, 5.769, 22.785], [5.614, 9.271, 24.304], [4.671, 0.319, 20.234], [3.76, 7.384, 15.199], [3.409, 5.593, 13.318], [6.051, 0.808, 18.782], [10.269, 0.322, 13.942], [2.067, 9.14, 17.013], [-0.224, 9.15, 17.721], [2.637, 1.284, 14.511], [7.056, 10.025, 16.1], [2.868, 0.812, 16.758], [0.689, 7.577, 19.252], [6.216, 6.321, 15.42], [9.914, 6.233, 15.131], [9.07, 9.0, 15.951], [6.192, 7.428, 19.544], [6.399, 8.384, 14.755], [5.832, 7.378, 17.336], [7.615, 4.575, 15.452], [6.792, 8.746, 12.728], [4.218, 8.659, 19.247]]}, "notes_on_the_results": {"known_limit": "Where our DFT code holds a lanthanide's 4f shell in the core, it uses pslibrary's PAW files with an added f projector. That projector was set by agreement with VASP, so a repeat in VASP isn't wholly independent. "}, "run_times": ["melt and quench of 2 cells with the learned potential PET-MAD, 64 runs (162 atoms): 2,104 to 6,999 s each on 4 vCPUs (AMD EPYC, Intel Xeon).", "r²SCAN relaxation in our DFT code, 127 runs (162 atoms): 196 to 1,359 s each on 16 vCPUs (AMD EPYC, Intel Xeon).", "HSE06 single point in our DFT code, 4 runs (162 atoms): 490 to 1,117 s each on 16 vCPUs (AMD EPYC, Intel Xeon)."]}